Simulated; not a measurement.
{"material": "amorphous Ge₃₄Sb₂₈Te₃₈", "family": "infrared chalcogenide glasses", "design": {"base": "Ge", "second": "Sb", "second_percent": 28, "third": "Te", "third_percent": 38, "fourth": null, "fourth_percent": 0}, "nominal_atomic_percent": {"Ge": 34.0, "Sb": 28.0, "Te": 38.0}, "method": "A learned potential (a NEP) cooled 6 melts of about 100 atoms (starting temperature 1200 K) at 0.7 K/ps, under 0.3 GPa, and another, PET-MAD, annealed them. r²SCAN+rVV10 then relaxed each glass's atoms and volume at 0 K. The melts were cooled under a load, which was chosen to bring six trial glasses near their measured densities. So fast a quench leaves more disorder than a real glass has, and the composition may really crystallise or unmix. The cells were relaxed in r²SCAN+rVV10 at one k-point, without spin, first by VASP and then more tightly by our DFT code, which moved a cell's atoms by up to 0.96 Å. The density, the neighbours, the spectrum and HSE06's levels are our DFT code's, of the cells as it left them. The moduli, the formation energy and any dielectric constant are VASP's, of the cells as VASP had left them. A cell counts as relaxed if no force is over 0.15 eV/Å. A learned potential proposes how the ions follow a strain or a field, and directions in which it slides are pinned. That can leave one cell's modulus a fifth too high. The moduli are Voigt's averages, an upper bound. Neighbours are counted within 0.4 Å of the sum of their covalent radii but not across four-membered rings, and their means are over the atoms. The mean bond length averages each kind of bond's median. The formation energy is from the elements' crystals and molecules, whose runs had their own cutoff and k-meshes, with no correction. The electrons' responses are plain r²SCAN's. The spectrum is our DFT code's, of independent electrons on a 2×2×2 mesh, with the empty bands raised by HSE06's shift. Tauc's line is fitted where α is 100,000 to 400,000 per cm. The index is at 1550 nm, from that spectrum alone. The index leaves out the defects' absorption, below the Tauc gap or under 0.25 eV in r²SCAN. A nearly gapless cell's index can be a fifth from the others'. In plain r²SCAN the mean gap of the cells is 0.41 eV at Γ, but 0.20 eV on the spectrum's mesh, so a gap at Γ can overstate a cell's band gap.", "check_against_measurements": {"summary": "Against measurements on chalcogenide films and glasses, this method's mean error, and its root-mean-square error in a change, were: density 3% low and 4% (32 cases, and 1 with no value); Young's modulus 14% low and 20% (32 cases); index 7% high and 11% (18 cases); dielectric constant κ 4% high and 24% (8 cases, and 2 with no value); Tauc gap 22% low and 29% (27 cases). Over amorphous materials of all sorts, they were 1% high and 2% for 50 bond lengths, and 1% high and 13% for 53 coordination numbers. Between like materials the Tauc gap did no better than predicting no change. There were too few cases to judge dielectric constant κ. No formation energy or thermal conductivity was compared. The check didn't have our DFT code's relaxation, spectra and levels, so the errors with those are untested.", "properties": {"density": {"bar": "met", "least_change_taken_as_resolved": "10%"}, "Young's modulus": {"bar": "missed, with an error in a change of 20%, against a bar of 13% and 44% for predicting no change", "least_change_taken_as_resolved": "22%"}, "refractive index": {"bar": "missed, with an error in a change of 11%, against a bar of 3.5% and 22% for predicting no change", "least_change_taken_as_resolved": "13%"}, "mean bond length": {"bar": "missed, with an error in a change of 2.7% among films, against a bar of 2% and 22% for predicting no change", "least_change_taken_as_resolved": "4%"}, "mean coordination number": {"bar": "missed, with an error in a change of 13% (15% among films), against a bar of 10% and 69% for predicting no change", "least_change_taken_as_resolved": "17%"}}, "failed": {"Tauc gap, between like materials": "an error in a change of 29%, against a bar of 9% and 24% for predicting no change"}}, "caution": "Some of these results are doubtful; see the notes after them.", "density_g_per_cm3": {"mean": 5.669, "standard_error": 0.033, "cells": 5}, "youngs_modulus_gpa": null, "refractive_index": {"mean": 5.25, "standard_error": 0.096, "cells": 5}, "tauc_gap_ev": {"mean": 0.318, "standard_error": 0.037, "cells": 5}, "mean_coordination": {"mean": 3.064, "standard_error": 0.019, "cells": 5}, "mean_bond_length_angstrom": {"mean": 2.729, "standard_error": 0.006, "cells": 5}, "formation_energy_ev_per_atom": {"mean": 0.085, "standard_error": 0.002, "cells": 5}, "reuss_lower_bound_on_youngs_modulus_gpa": null, "neighbours": {"Ge": {"Ge": {"number": 1.2, "median_distance_angstrom": 2.507}, "Sb": {"number": 0.824, "median_distance_angstrom": 2.703}, "Te": {"number": 1.724, "median_distance_angstrom": 2.683}}, "Sb": {"Ge": {"number": 1.0, "median_distance_angstrom": 2.703}, "Sb": {"number": 1.143, "median_distance_angstrom": 2.923}, "Te": {"number": 1.071, "median_distance_angstrom": 2.887}}, "Te": {"Ge": {"number": 1.542, "median_distance_angstrom": 2.683}, "Sb": {"number": 0.789, "median_distance_angstrom": 2.887}}}, "spectrum": {"note": "Near and below the gap it includes the defect states that so fast a quench leaves. There one cell's transition can dominate, and so coarse a mesh can exaggerate it. Points that those lowest transitions dominate are left out.", "photon_energy_ev": [0.8, 1.3, 1.8, 2.3, 2.8, 3.3], "epsilon_2": [11.898, 16.409, 18.339, 19.637, 19.388, 17.969]}, "each_cells_hse06_gap_between_levels_at_gamma_ev": [0.539, 0.643, 0.639, 0.511, 0.688], "hse06_shift_of_the_spectrum_ev": 0.23, "each_cells_refractive_index": [5.146, 5.105, 5.485, 5.478, 5.033], "notes_on_the_results": {"why_null": "Values of youngs_modulus_gpa and reuss_lower_bound_on_youngs_modulus_gpa that aren't known to be sound are left out.", "remarks": ["1 of the 6 melts ended with crystallites or stacked layers, and is left out.", "Cell 1 gave no response to a field. As VASP had left it, its ε∞ was very uneven or far too large, as a level in the gap can make it, and is left out.", "Cell 3 gave no response to a field. The electrons didn't reach self-consistency.", "Cell 4 gave no response to a field. As VASP had left it, its ε∞ was very uneven or far too large, as a level in the gap can make it, and is left out.", "HSE06's highest filled and lowest empty levels at Γ may be a defect's.", "HSE06's shift is how much further apart it puts the six levels on each side of the gap, on average, than r²SCAN does.", "Tauc's line is fitted to the cells' mean r²SCAN spectrum of independent electrons, raised by HSE06's shift, where α is 100,000 to 400,000 cm⁻¹.", "The cells that have a spectrum have a mean density of 5.669 g/cm³.", "These cells' mean spectrum absorbs at the index's wavelength (α is about 90,000 cm⁻¹), so that figure is the real part."]}, "run_times": ["melt and quench on a learned NEP in LAMMPS, and an anneal on PET-MAD-S 1.6, 6 runs (100 atoms): 1,034 to 1,207 s each on 4 vCPUs (AMD EPYC).", "r²SCAN+rVV10 relaxation in our DFT code, 5 runs (100 atoms): 70 to 122 s each on 8 vCPUs (AMD EPYC, Intel Xeon).", "r²SCAN optical spectrum and HSE06 levels in our DFT code, 5 runs (100 atoms): 113 to 166 s each on 16 vCPUs (AMD EPYC)."]}